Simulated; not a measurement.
{"material": "amorphous Al₄₅B₂₅Ba₂₁Si₉ oxide", "family": "silicate glasses and oxynitrides", "design": {"base": "Al", "second": "Ba", "second_percent": 21, "third": "B", "third_percent": 25, "fourth": "Si", "fourth_percent": 9, "nitrogen": 0}, "nominal_atomic_percent": {"Al": 18.44, "B": 10.25, "Ba": 8.61, "O": 59.02, "Si": 3.69}, "method": "One cell of this glass, which learned potentials quenched from the melt and DFT then relaxed. One cell's values scatter about the glass's. Springs kept the hot anions from pairing. So fast a quench leaves more disorder than a real glass has, and the composition may really crystallise or unmix. VASP then calculated the cells in r²SCAN+rVV10 at one k-point, without spin. A cell counts as relaxed if no force is over 0.15 eV/Å. A learned potential proposes how the ions follow a strain or a field, and directions in which it slides are pinned. That can leave one cell's modulus a fifth too high. The moduli are Voigt's averages, an upper bound. Neighbours are counted within 1.32 times the cation's usual distance to its three nearest anions, and their means are over the cations. The mean bond length averages each kind of bond's median. The formation energy is from the elements' crystals and molecules, whose runs had their own cutoff and k-meshes, with no correction. The electrons' responses are plain r²SCAN's. The spectrum is of independent electrons on a finer mesh, with the empty bands raised by HSE06's shift. Tauc's line is fitted where α is 30,000 to 200,000 per cm, and no gap is given where it ends well below the cells' lowest transitions. The index is at 633 nm, from ε∞ in a finite field, with that spectrum's dispersion.", "check_against_measurements": {"summary": "Against measurements on dense films and bulk glasses of oxides and oxynitrides, this method's mean error, and its root-mean-square error in a change, were: density 1% low and 5% (45 cases); Young's modulus 18% low and 21% (29 cases); index 1% high and 3% (34 cases); dielectric constant κ 3% low and 37% (76 cases); Tauc gap 13% low and 23% (31 cases, and 1 with no value). Over amorphous materials of all sorts, they were 1% high and 2% for 50 bond lengths, and 1% high and 13% for 53 coordination numbers. No formation energy or thermal conductivity was compared.", "properties": {"density": {"bar": "met", "least_change_taken_as_resolved": "12%"}, "Young's modulus": {"bar": "missed, with an error in a change of 21% (23% among films), against a bar of 11% and 64% for predicting no change", "least_change_taken_as_resolved": "26%"}, "refractive index": {"bar": "missed, with an error in a change of 4.1% among films, against a bar of 3.5% and 19% for predicting no change", "least_change_taken_as_resolved": "7%"}, "dielectric constant κ": {"bar": "missed, with an error in a change of 37% (45% among films), against a bar of 15% and 90% for predicting no change", "least_change_taken_as_resolved": "45%"}, "Tauc gap": {"bar": "missed, with an error in a change of 23%, against a bar of 9% and 39% for predicting no change", "least_change_taken_as_resolved": "26%"}, "mean bond length": {"bar": "missed, with an error in a change of 2.7% among films, against a bar of 2% and 22% for predicting no change", "least_change_taken_as_resolved": "4%"}, "mean coordination number": {"bar": "missed, with an error in a change of 13% (15% among films), against a bar of 10% and 69% for predicting no change", "least_change_taken_as_resolved": "17%"}}}, "atoms_in_the_cell": {"Al": 18, "B": 10, "Ba": 9, "O": 57, "Si": 3}, "density_g_per_cm3": 3.453, "youngs_modulus_gpa": 59.171, "mean_coordination": 4.75, "mean_bond_length_angstrom": 2.119, "formation_energy_ev_per_atom": -3.102, "static_dielectric_constant": 9.072, "refractive_index": 1.626, "tauc_gap_ev": 5.971, "bulk_modulus_gpa": 56.25, "shear_modulus_gpa": 22.334, "electronic_dielectric_constant": 2.601, "hse06_gap_between_levels_at_gamma_ev": 4.539, "failures": [], "structure_from_the_learned_potential": {"cubic_cell_side_angstrom": 11.086, "positions_angstrom": {"Al": [[7.544, 9.828, 7.487], [4.341, 7.262, 1.791], [10.227, 0.338, 8.162], [9.837, 3.059, 9.493], [5.526, 4.379, 0.635], [0.495, 10.906, 2.73], [4.37, 10.125, 0.345], [0.569, 0.976, 10.987], [3.39, 0.365, 3.411], [0.221, 9.345, 9.999], [2.668, 3.39, 0.215], [4.131, 3.278, 3.057], [6.621, 9.252, 5.182], [2.88, 5.752, 7.417], [1.222, 2.665, 3.298], [0.022, 4.949, 7.252], [10.677, 1.365, 5.305], [8.483, 7.98, 0.027]], "B": [[0.894, 7.57, 7.92], [1.939, 9.497, 4.585], [6.5, 9.712, 9.923], [5.227, 9.7, 2.795], [10.904, 3.429, 1.083], [2.555, 8.081, 0.484], [3.117, 0.99, 9.771], [8.119, 9.223, 2.653], [9.035, 3.702, 5.506], [4.293, 4.666, 9.411]], "Ba": [[10.111, 9.079, 5.763], [3.005, 2.453, 6.296], [7.096, 6.356, 8.187], [3.251, 9.596, 7.431], [1.626, 6.282, 3.884], [7.311, 6.273, 2.891], [6.609, 1.901, 8.411], [7.379, 1.204, 3.757], [0.512, 6.099, 10.595]], "O": [[6.263, 10.204, 8.648], [0.637, 8.853, 8.283], [8.013, 10.483, 2.312], [9.865, 4.503, 0.857], [4.327, 1.738, 3.83], [10.751, 4.354, 8.83], [9.312, 1.764, 8.514], [8.279, 3.792, 9.879], [10.43, 0.225, 3.994], [3.398, 6.293, 5.868], [2.533, 3.86, 3.417], [1.559, 8.566, 10.849], [5.573, 4.053, 3.694], [8.205, 6.205, 10.938], [5.455, 4.174, 9.962], [2.49, 7.093, 1.449], [3.314, 10.815, 10.244], [4.381, 5.331, 8.225], [9.196, 2.362, 5.452], [5.971, 5.881, 5.449], [7.196, 8.533, 10.029], [11.042, 6.754, 7.335], [3.08, 4.512, 10.022], [5.27, 5.977, 1.15], [8.474, 8.201, 1.754], [7.894, 8.71, 3.983], [4.212, 6.777, 3.557], [2.851, 10.535, 4.832], [0.231, 0.006, 9.552], [5.627, 10.229, 3.944], [2.143, 7.081, 8.274], [0.049, 0.424, 6.694], [1.29, 9.431, 3.363], [5.998, 10.403, 10.972], [1.171, 3.988, 0.846], [7.194, 4.066, 1.149], [1.687, 8.569, 5.529], [3.628, 1.451, 8.632], [1.873, 1.061, 2.761], [4.211, 10.496, 2.097], [5.097, 8.326, 5.641], [3.892, 8.428, 0.292], [10.85, 2.872, 2.36], [10.026, 8.29, 10.446], [0.258, 10.823, 1.028], [0.862, 2.475, 4.972], [7.85, 4.224, 4.919], [5.764, 3.297, 6.348], [2.232, 1.773, 10.63], [7.072, 10.764, 6.07], [9.88, 4.605, 6.056], [7.52, 8.289, 6.653], [4.179, 3.326, 1.245], [5.55, 8.516, 2.257], [1.699, 4.579, 6.945], [9.127, 10.114, 8.041], [10.635, 2.43, 11.004]], "Si": [[4.673, 6.879, 5.104], [8.375, 4.625, 0.176], [6.216, 4.252, 5.171]]}}, "structure_relaxed_by_dft": {"cubic_cell_side_angstrom": 11.077, "positions_angstrom": {"Al": [[7.525, 9.828, 7.492], [4.347, 7.253, 1.763], [10.199, 0.343, 8.166], [9.813, 3.067, 9.47], [5.525, 4.358, 0.626], [0.497, 10.88, 2.738], [4.35, 10.127, 0.344], [0.541, 0.982, 10.985], [3.395, 0.351, 3.417], [0.221, 9.337, 9.961], [2.657, 3.399, 0.223], [4.129, 3.272, 3.05], [6.613, 9.221, 5.195], [2.893, 5.741, 7.388], [1.217, 2.659, 3.303], [0.031, 4.934, 7.194], [10.666, 1.347, 5.309], [8.498, 7.981, 0.05]], "B": [[0.923, 7.571, 7.869], [1.96, 9.487, 4.6], [6.49, 9.736, 9.943], [5.234, 9.677, 2.786], [10.895, 3.444, 1.082], [2.556, 8.077, 0.454], [3.099, 1.009, 9.778], [8.128, 9.206, 2.68], [9.036, 3.69, 5.472], [4.29, 4.662, 9.402]], "Ba": [[10.106, 9.051, 5.787], [3.015, 2.42, 6.281], [7.03, 6.351, 8.262], [3.272, 9.587, 7.452], [1.629, 6.302, 3.853], [7.292, 6.258, 2.883], [6.567, 1.92, 8.477], [7.331, 1.215, 3.792], [0.53, 6.079, 10.531]], "O": [[6.242, 10.194, 8.651], [0.638, 8.845, 8.254], [7.999, 10.466, 2.346], [9.859, 4.529, 0.868], [4.346, 1.727, 3.807], [10.711, 4.359, 8.774], [9.276, 1.761, 8.515], [8.27, 3.821, 9.871], [10.437, 0.189, 4.014], [3.401, 6.237, 5.824], [2.533, 3.849, 3.411], [1.558, 8.562, 10.813], [5.554, 4.061, 3.694], [8.168, 6.218, 10.962], [5.451, 4.144, 9.945], [2.498, 7.092, 1.43], [3.292, 10.818, 10.241], [4.389, 5.356, 8.228], [9.188, 2.344, 5.444], [5.979, 5.882, 5.44], [7.193, 8.565, 10.086], [0.0, 6.742, 7.271], [3.077, 4.518, 10.021], [5.26, 5.968, 1.1], [8.526, 8.189, 1.781], [7.882, 8.671, 4.002], [4.227, 6.777, 3.527], [2.858, 10.539, 4.856], [0.22, 0.01, 9.546], [5.623, 10.198, 3.945], [2.182, 7.097, 8.225], [0.038, 0.417, 6.705], [1.327, 9.418, 3.365], [5.974, 10.455, 10.973], [1.167, 4.013, 0.842], [7.184, 4.057, 1.155], [1.711, 8.548, 5.54], [3.63, 1.481, 8.649], [1.873, 1.05, 2.782], [4.196, 10.475, 2.098], [5.073, 8.312, 5.635], [3.901, 8.424, 0.259], [10.844, 2.869, 2.356], [10.023, 8.271, 10.413], [0.246, 10.821, 1.039], [0.855, 2.467, 4.976], [7.839, 4.201, 4.892], [5.759, 3.301, 6.358], [2.208, 1.783, 10.637], [7.058, 10.752, 6.066], [9.898, 4.61, 5.975], [7.485, 8.284, 6.673], [4.176, 3.316, 1.236], [5.56, 8.502, 2.226], [1.719, 4.547, 6.967], [9.108, 10.1, 8.055], [10.618, 2.45, 10.978]], "Si": [[4.672, 6.862, 5.084], [8.368, 4.635, 0.191], [6.212, 4.253, 5.171]]}}, "run_times": ["melt and quench on the learned potential PET-MAD-S 1.6 (with VASP's single points, to correct its pressure), 6 runs (97 to 102 atoms): 6,298 to 9,281 s each on 4 vCPUs (AMD EPYC).", "r²SCAN+rVV10 relaxation in VASP, 6 runs (97 to 102 atoms): 305 to 1,896 s each on 16 vCPUs (AMD EPYC, Intel Xeon).", "r²SCAN response to a field in VASP, 4 runs (97 to 100 atoms): 1,026 to 2,174 s each on 16 vCPUs (AMD EPYC, Intel Xeon).", "r²SCAN+rVV10 force constants in VASP, 4 runs (97 to 100 atoms): 617 to 788 s each on 16 vCPUs (AMD EPYC).", "r²SCAN+rVV10 elastic constants in VASP, 6 runs (97 to 102 atoms): 808 to 1,312 s each on 16 vCPUs (AMD EPYC).", "HSE06 levels in VASP, 4 runs (97 to 100 atoms): 139 to 230 s each on 16 vCPUs (AMD EPYC, Intel Xeon).", "r²SCAN optical spectrum in VASP, 4 runs (97 to 100 atoms): 572 to 732 s each on 16 vCPUs (AMD EPYC)."]}